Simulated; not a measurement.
{"formula": "Cs3CaV2O8", "space_group": "C2/m", "property": "relaxed structure and formation energy", "method": {"name": "r²SCAN", "program": "dft", "known_error": "On oxides and halides in our tests, it missed measured formation enthalpies by 0.07 eV per atom and volumes by 1% on average. Its competing phases and elements may have used any of our builds. Put on one zero, their energies agreed within 0.13 meV per atom in nine of ten, but about one magnetic run in fifty ended in another state."}, "notes": ["A learned potential took the relaxation's first steps, and DFT finished it. No distortion of lower symmetry was looked for, except any that an order of spins or orbitals brings, so the crystal may be unstable against one.", "The hull is built from a list of measured and predicted phases of these elements, in the same method. Most of those were relaxed by a learned potential and then loosely by DFT, which in a few left the potential's cell as it was.", "In our tests the cohesive energies of 22 transition metals missed by 0.4 eV per atom on average, and a compound carries its elements' errors in proportion.", "The states at the Fermi level are averaged over about 0.1 eV.", "A label such as Cs1 counts that element's sites, in the structure's order.", "The formation energy is relative to bcc Cs, fcc Ca, bcc V and O₂ molecules.", "Our list of phases has no other structure of this formula, so none was compared.", "r²SCAN can give a metal moments that are too large, or that the real one lacks, and can choose the wrong order."], "caution": "Some of these results are doubtful; see the notes after them.", "structure": {"cell": {"a": 10.659, "b": 6.219, "c": 8.23, "beta": 92.26}, "sites": [["Cs", "2a", 0, 0, 0], ["Cs", "4i", 0.3352, 0, 0.7072], ["Ca", "2c", 0, 0, 0.5], ["V", "4i", 0.3282, 0, 0.269], ["O", "4i", 0.1801, 0, 0.3421], ["O", "4i", 0.3183, 0, 0.063], ["O", "8j", 0.0909, 0.2731, 0.6676]], "relaxed_in": "r²SCAN", "before_relaxation": {"source": "a calculated one from the Alexandria database", "space_group": "P-3m1", "cell": {"a": 6.283, "c": 8.364}, "sites": [["Cs", "1a", 0, 0, 0], ["Cs", "2d", "1/3", "2/3", 0.2918], ["Ca", "1b", 0, 0, 0.5], ["V", "2d", "1/3", "2/3", 0.7309], ["O", "2d", "1/3", "2/3", 0.9365], ["O", "6i", 0.1805, 0.8195, 0.6636]]}}, "values": {"formation_energy_eV_per_atom": -2.497, "energy_above_hull_meV_per_atom": 63, "cohesive_energy_eV_per_atom": 5.08, "band_gap_eV": 0.0, "states_at_fermi_level_per_eV_per_atom": 0.43, "unenhanced_sommerfeld_coefficient_mJ_per_K2_per_mol_of_atoms": 1.02, "density_g_per_cm3": 4.07, "volume_Å3_per_atom": 19.47, "magnetic_order": "ferromagnetic", "kind_of_order_is_decided_in_this_method": false, "net_moment_μB_per_formula_unit": 1.0, "dimensions_of_bonding": 3, "is_polar": false, "nearest_neighbours_Å": {"V–O": 1.69, "Ca–O": 2.36, "Cs–O": 2.94}, "neighbours": {"Cs1": "12 O at 3.34 to 3.71 Å", "Cs2": "8 O at 2.94 to 3.37 Å [2 more O at 3.51 Å]", "Ca": "6 O (2 at 2.36 and 4 at 2.37 Å) [CaO₆ octahedron]", "V": "4 O (1 at 1.69, 1 at 1.71 and 2 at 1.72 Å) [VO₄ tetrahedron]", "O1": "1 V at 1.71 Å, 1 Ca at 2.36 Å and 4 Cs (2 at 3.14, 1 at 3.34 and 1 at 3.37 Å)", "O2": "1 V at 1.69 Å and 4 Cs (1 at 2.94, 1 at 3.41 and 2 at 3.71 Å)", "O3": "1 V at 1.72 Å, 1 Ca at 2.37 Å and 3 Cs (1 at 3.10, 1 at 3.12 and 1 at 3.39 Å)"}, "shortest_distances_of_other_pairs_Å": {"Cs–V": 3.57, "Cs–Ca": 3.9}, "lowest_mixture_of_other_formulas": [{"formula": "Cs4V2O7", "space_group": "C2/m", "share_of_atoms": 0.619, "formation_energy_eV_per_atom": -2.471, "structure_is_by_analogy": true}, {"formula": "Ca5V3O12(O2)", "space_group": "P6_3/m", "share_of_atoms": 0.314, "formation_energy_eV_per_atom": -2.906, "structure_is_by_analogy": true}, {"formula": "Cs3VO4", "space_group": "Pnma", "share_of_atoms": 0.038, "formation_energy_eV_per_atom": -2.356, "structure_is_by_analogy": true}, {"formula": "CsO2", "space_group": "C2/c", "share_of_atoms": 0.029, "formation_energy_eV_per_atom": -0.957, "structure_is_from": "our own calculations"}], "energy_above_that_mixture_meV_per_atom": 63}, "notes_on_the_results": {"notes": ["The crystal's relaxation began in space group P-3m1 with 14 atoms in the primitive cell, and didn't keep that symmetry.", "Through its 6 O, Ca shares corners with 6 V. Through its 4 O, V shares corners with 3 Ca. That count leaves out Cs.", "The magnetic order is undecided, since the lowest states are too close to rank with confidence.", "Its Fermi level lies about 0.2 eV below a gap of about 3.8 eV, with 1 hole between them for every 14 atoms. The crystal's carriers and moments are those of holes in its anions' p bands. A functional without exact exchange spreads such holes too far, and so can a hybrid on the same symmetric structure. A real crystal would probably trap them, on single anions or in bonds between two, and not be a magnetic metal."]}, "run_times": {"relaxation_and_ground_state": ["The learned potential PET-OMat, first guess at the structure, which DFT may not use (14 atoms): 7 s on 4 vCPUs (AMD EPYC).", "r²SCAN single point, 5 runs (14 atoms): from 9 s (100 k-points, light settings) to 38 s (100 k-points, spin-polarised, light settings) on 4 vCPUs (Intel Xeon), summing to 98 s.", "r²SCAN single point, 13 runs (spin-polarised): from 10 s (28 atoms, 50 k-points, light settings) to 1.7 min (56 atoms, 48 k-points, light settings) on 16 vCPUs, summing to 9.0 min.", "r²SCAN relaxation, 4 runs (spin-polarised): from 21 s (14 atoms, 144 k-points, 6 steps) to 72 s (28 atoms, 72 k-points, 4 steps) on 16 vCPUs, summing to 2.6 min.", "r²SCAN single point with band energies, 2 runs (14 atoms, 320 k-points, spin-polarised): 15 s (bands at 23 k-points) and 50 s (bands at 233 k-points) on 16 vCPUs.", "Together these used 3.5 vCPU-hours."]}}